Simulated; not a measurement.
{"formula": "Sr2CuAu2", "space_group": "Immm", "property": "Bader charges", "method": {"name": "r²SCAN, with Bader's analysis of the density", "program": "our DFT code", "known_error": "In our tests on over 100 crystals, our DFT code's and VASP's mean charges of an element differed by 0.01 e in the median, and by about 0.3 e at most, in perchlorates, where our DFT code's match a calculation with all the electrons."}, "notes": ["A Bader charge is not an oxidation state: in a salt it's usually smaller, and in an alloy it also counts how the atoms share the space.", "Our own script averages the atoms' charges, and gives any maximum of the density on a bond between two like atoms of a non-metal or metalloid to those atoms.", "Electrons between the atoms, as in an electride, count as an atom's unless the density has a maximum there.", "The values leave out spin–orbit coupling."], "values": {"mean_charges_e": {"Sr": 1.35, "Cu": -0.26, "Au": -1.22}, "mean_basin_volumes_Å3": {"Sr": 20.4, "Cu": 21.7, "Au": 32.2}}, "structure": {"cell": {"a": 4.309, "b": 6.373, "c": 9.239}, "sites": [["Sr", "4i", 0, 0, 0.3033], ["Cu", "2b", 0, 0.5, 0.5], ["Au", "4g", 0, 0.2442, 0]], "relaxed_in": "r²SCAN", "starting_structure": "a calculated one from the Open Quantum Materials Database"}, "ground_state": {"method": "r²SCAN", "program": "our DFT code", "energy_above_hull_meV_per_atom": 113, "magnetic_order": "none"}, "run_times": {"this_property": ["Our DFT code, r²SCAN single point with Bader charges (5 atoms, 768 k-points): 38 s on 4 vCPUs (Intel Xeon)."]}}